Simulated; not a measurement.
{"formula": "Sc2ZnSn", "space_group": "P4/mmm", "property": "magnetic ground state among collinear orders", "method": {"name": "r²SCAN", "program": "dft", "known_error": "On metals with no moment on V to Ni or in an f shell in our tests, it told rightly whether a magnet has a net moment or is an antiferromagnet in 4 of 7, gave moments to 7 of 18 that have no magnetic order, and made weak magnets' moments several times too large. Its competing phases and elements may have used any of our builds. Put on one zero, their energies agreed within 0.13 meV per atom in nine of ten, but about one magnetic run in fifty ended in another state."}, "notes": ["The moments are spins alone, and a site's is that within a sphere whose radius is about 0.4 of its atom's shortest bond.", "The values with spin–orbit coupling rest on a further run, with no atom moved and the spins started along c. All the others leave it out.", "r²SCAN can give a metal moments that are too large, or that the real one lacks, and can choose the wrong order."], "caution": "Some of these results are doubtful; see the notes after them.", "values": {"magnetic_order": "antiferromagnetic", "kind_of_order_is_decided_in_this_method": false, "net_moment_μB_per_formula_unit": 0.0, "site_moments_μB": {"Sc": [0.36, -0.36]}, "with_spin_orbit": {"sizes_of_spin_moments_μB": {"Sc": 0.36}}, "without_it_on_the_same_k_points": {"sizes_of_spin_moments_μB": {"Sc": 0.36}}, "list_of_orders": [{"order": "the ground state's order (spins opposed in none of the Sc–Sc pairs at 3.14 Å and all at 4.13 Å)", "energy_meV_per_magnetic_atom": -0.5}, {"order": "parallel spins", "energy_meV_per_magnetic_atom": 0}, {"order": "spins opposed in none of the Sc–Sc pairs at 3.14 Å and half at 4.13 Å", "energy_meV_per_magnetic_atom": 0.4}, {"order": "spins opposed in 1/4 of the Sc–Sc pairs at 3.14 Å and all at 4.13 Å", "energy_meV_per_magnetic_atom": 12.9}]}, "structure": {"cell": {"a": 4.434, "c": 4.152}, "sites": [["Sc", "2e", 0, 0.5, 0.5], ["Zn", "1a", 0, 0, 0], ["Sn", "1c", 0.5, 0.5, 0]], "relaxed_in": "r²SCAN", "starting_structure": "a calculated one from the Alexandria database"}, "ground_state": {"method": "r²SCAN", "program": "dft", "energy_above_hull_meV_per_atom": 99}, "notes_on_the_results": {"notes": ["By their coarse meshes of k-points, the list's energies can be several meV off.", "The magnetic order is undecided, since the lowest states are too close to rank with confidence. One of them has a net moment of 1.0 μB per formula unit, and the values are for another. Spins are parallel out to 3.14 Å, and opposed in all of the Sc–Sc pairs at 4.15 Å and in none at 4.43 Å. The spins form alternating (001) layers, 4.2 Å apart.", "This is the lowest state found from nine collinear starts. The list's distances and energies, per Sc, are from rougher runs with fewer k-points, on the structure relaxed from parallel spins. With the two compared states relaxed and with the full k-points, this state lies 3.1 meV per Sc below parallel spins. The list leaves out further states, from +15.2 up."]}}